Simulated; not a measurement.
{"formula": "GdBe13", "space_group": "Fm-3c", "property": "surface energy and work function", "of": {"face": "(1 1 1)", "termination": "half a plane of Be, with half a plane of Be at 0.37 Å, half a plane of Be at 0.74 Å and 3 Be at 1.61 Å beneath it as cut"}, "method": {"name": "r²SCAN on a slab", "program": "dft", "known_error": "In our r²SCAN tests on four faces of Fe and Ni, work functions were 0.25 to 1.0 eV too low, and Fe's mean surface energy matched measurement; other magnets' are untested."}, "notes": ["The slab was started in the crystal's magnetic order, and no other was tried at the face.", "The surface stress is rough: in our test on one face of a metal, it went from 0.8 to 1.9 N/m with the mesh and the thickness.", "The moments are sizes, for each element's outermost atoms, however deep those lie. Each is within a sphere whose radius is about 0.4 of its atom's shortest bond, so a change in that bond at the face changes the value by that alone.", "The cut isn't flat, but goes round some atoms.", "The cut breaks 53.1 Be–Be (2.14 to 2.32 Å) and 26.5 Gd–Be (3.01 Å) bonds per nm², for the two new faces together.", "The slab is bare and stoichiometric. A learned potential (PET-OMat, with Tb for Gd) chose its cut and starting positions, from which r²SCAN relaxed it. A reconstruction may have been missed, and no other thickness was tried.", "The remaining notes are on the crystal's structure and ground state.", "r²SCAN can choose the wrong magnetic order in a metal."], "values": {"surface_energy_J_per_m2": 2.58, "work_function_eV": 4.57, "tensile_surface_stress_averaged_over_directions_N_per_m": 0.9, "outer_atoms_move_out_from_slab_middle_A": {"Be": -0.14}, "moment_within_spheres_of_topmost_atoms_μB": {"Gd": 7.14}, "their_moment_within_spheres_in_the_crystal_μB": {"Gd": 7.09}}, "structure": {"cell": {"a": 10.217}, "sites": [["Gd", "8a", 0.25, 0.25, 0.25], ["Be", "8b", 0, 0, 0], ["Be", "96i", 0, 0.1136, 0.1763]], "relaxed_in": "r²SCAN", "starting_structure": "a calculated one from the Materials Project", "slab": {"atoms": 112, "thickness_A": 11.8, "surface_cell": {"a": 7.22, "b": 12.51, "gamma": 90.0}}}, "ground_state": {"method": "r²SCAN", "program": "dft", "energy_above_hull_meV_per_atom": 0, "magnetic_order": "antiferromagnetic"}, "run_times": {"this_property": ["The learned potential PET-OMat, first guess at the structure, which DFT may not use (56 atoms): 10 s on 4 vCPUs (AMD EPYC).", "The learned potential PET-OMat, screening and relaxations of candidate slabs, 6 runs: from 10 s (at most 96 atoms) to 3.5 min (at most 200 atoms, 5 faces) on 16 vCPUs (AMD EPYC), summing to 7.3 min.", "r²SCAN relaxation in a fixed cell, 5 runs (112 atoms, spin-polarised, cell with vacuum): from 77 s (25 k-points, 4 steps) to 4.0 min (20 k-points, 6 steps) on 16 vCPUs (AMD EPYC), summing to 13 min.", "r²SCAN single point, 8 runs (spin-polarised): from 39 s (56 atoms, 448 k-points) to 6.4 min (112 atoms, 48 k-points, cell with vacuum) on 16 vCPUs (AMD EPYC), summing to 21 min.", "Together these used 11 vCPU-hours.", "These runs were for 5 cuts of its faces together."]}}